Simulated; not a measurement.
{"material": "amorphous SiO₂/largely crystalline HfO₂ with an oxide layer of 75% Ca and 25% Sr", "family": "dipole layers between amorphous silica and largely crystalline hafnia", "design": {"dopant": "Sr", "codopant": "Ca", "share": 75}, "added_cations_1e14_per_cm2": {"Ca": 5.44, "Sr": 1.81}, "method": "Learned potentials made this structure. NEP89 quenched the two films, and PET-MAD relaxed them, and then, with every mass set to 25 u, melted the middle of the stack at 5000 K, held it at 3200 K for 4.5 ps, cooled it to 1400 K in 9 ps and then to 100 K, and relaxed it. r²SCAN at 500 eV (PAW, Γ point, dipole correction) then relaxed it for up to 12 steps, towards 0.12 eV/Å. Atoms tagged 0 stayed where the potentials put them, and those tagged 2 moved as one body. The undoped stacks' and crystalline oxides' values were calculated beforehand in the DFT code, with the same PAW files. A threshold shift is the vacuum step of a blank, which is the same stack with a layer of HfO₂, less this stack's.", "check_against_measurements": "This method missed its check: for six elements, differences between mean shifts were 0.32 V off, where 0.25 was allowed and predicting no change gives 0.44. That supports a large change's direction, and not its size. The other quantities are unchecked. No measured shift was compared for Ca. Measured with Sr alone, in other stacks: the most negative of five caps of unknown dose (Kirsch et al., Applied Physics Letters, 2008), whose shifts were 0.25 to 0.6 V in size (Sivasubramani et al., VLSI Symposium 2007).", "limits": "There is no silicon channel, gate metal or fixed charge, and the layer was put at the interface by hand. The potentials have no explicit long-range electrostatics. PET-MAD's energies favour large dipoles more than r²SCAN's do, so it probably exaggerates differences between layers. The slab's free faces can set its gap. The melt's height is fixed by an assumed volume for each oxide, which the added thickness mostly repeats.", "note": "This is one small glass. Its step scatters from glass to glass by 0.6 to 1.2 V, depending on the layer, so only the mean of many is a prediction. A state's shares are as the DFT code divides it among the atoms, and another division would give other shares.", "zero_of_the_shifts": "The blank only adds HfO₂ to HfO₂, which should shift nothing, yet its vacuum step lies 0.26 ± 0.05 V from that of the stack with no layer, for an unknown cause. So the zero of these shifts is unsure by about that much, and those from the blank were mostly more negative than the measured ones.", "threshold_shift_of_all_cells_V": {"mean": -0.994, "standard_error": 0.088, "cells": 128, "mean_from_the_stack_with_no_layer": -0.729}, "r2SCAN": {"vacuum_step_hafnia_less_silica_eV": -0.645, "slab_gap_eV": 4.205, "highest_filled_state_shares": {"O": 0.96, "Si": 0.02, "Hf": 0.0, "Ca": 0.01, "Sr": 0.0}, "lowest_empty_state_shares": {"O": 0.39, "Si": 0.0, "Hf": 0.61, "Ca": 0.0, "Sr": 0.0}, "threshold_shift_V": -0.773, "largest_force_left_eV_per_angstrom": 0.062, "dopants": {"Ca": {"effective_coordination_number": 5.46, "oxygen_bond_angstrom": 2.378, "share_of_its_oxygens_on_Si": 0.61, "share_of_its_oxygens_on_Hf": 0.57}, "Sr": {"effective_coordination_number": 5.11, "oxygen_bond_angstrom": 2.555, "share_of_its_oxygens_on_Si": 1.0, "share_of_its_oxygens_on_Hf": 0.1}}, "Si_O_Si_bridges": 41, "oxygens_on_one_Si": 15, "O_O_bonds": 0}, "structure_from_the_learned_potentials": {"cell_angstrom": [10.5, 10.5, 29.0], "elements": "O O O O O O Si O O O O O Si Si O O Si O O Si O O Si Si O O O Si O Si Si O O O O O Si O O O Si O O Si Si Si O Si Si Si Si Si O O Si Si O O O O O Si O O Si O O O O O O O Hf O Hf Hf O Hf Hf Hf O Hf O O O O O O O Hf Hf O Hf Hf O O O O Hf O O O Hf O O O O Hf O O O O O Hf O O O Hf Hf Hf O Hf O O O Hf Hf O O O O O O O O O O Hf Hf O O O Hf O O O O O Ca O Ca O Sr Ca Ca Sr O Ca O Ca", "tags": "1101110100001111010000111111010101100110101000101111100111111001100000012111212122221221212121112122112121121112211121111222212211221222212111221111111111111111", "positions_angstrom": [[6.926, 4.291, 10.872], [9.99, 9.485, 13.74], [5.738, 10.232, 6.462], [1.375, 4.366, 12.371], [7.878, 4.296, 16.284], [3.957, 0.242, 10.806], [6.43, 6.566, 7.691], [9.966, 3.807, 14.66], [1.25, 0.537, 7.576], [0.655, 1.933, 5.455], [3.642, 8.702, 6.901], [6.142, 5.999, 9.212], [2.885, 4.915, 12.382], [4.16, 7.164, 10.837], [10.045, 1.421, 9.302], [4.152, 3.839, 12.305], [0.728, 7.141, 8.092], [2.276, 1.918, 9.584], [9.621, 7.134, 5.545], [8.644, 1.46, 8.43], [10.139, 5.967, 7.849], [3.02, 0.403, 5.783], [3.098, 4.346, 16.269], [8.664, 9.994, 12.834], [3.554, 1.319, 12.889], [8.78, 1.067, 12.683], [8.442, 6.537, 10.802], [8.729, 4.828, 14.998], [0.461, 9.756, 5.35], [3.584, 10.059, 12.273], [0.999, 1.764, 8.612], [2.585, 3.153, 15.356], [2.16, 6.698, 7.439], [0.296, 7.483, 9.723], [6.045, 2.075, 11.809], [4.944, 6.432, 6.976], [1.363, 0.512, 5.959], [7.636, 2.308, 9.458], [5.395, 2.598, 14.305], [7.773, 0.113, 8.204], [3.815, 1.304, 9.628], [8.379, 9.39, 6.033], [5.707, 6.691, 11.476], [7.14, 9.61, 7.09], [4.124, 10.233, 6.84], [3.674, 7.267, 7.612], [3.172, 5.767, 13.757], [10.28, 2.947, 6.44], [9.716, 7.662, 10.981], [5.853, 9.352, 14.552], [0.887, 8.712, 13.259], [6.36, 2.789, 10.382], [7.951, 4.967, 13.605], [0.056, 8.493, 7.496], [9.87, 8.713, 6.044], [4.769, 2.414, 12.832], [8.905, 9.051, 11.429], [0.267, 7.503, 12.269], [4.942, 2.52, 9.587], [5.529, 7.855, 15.031], [7.309, 9.547, 13.732], [9.252, 5.818, 6.493], [8.962, 2.128, 6.978], [3.809, 8.471, 11.656], [6.901, 5.922, 10.643], [9.746, 4.379, 5.849], [3.961, 7.389, 9.207], [6.796, 8.162, 7.754], [7.65, 5.815, 6.898], [4.055, 0.388, 8.334], [0.745, 3.134, 7.756], [1.958, 9.784, 12.681], [5.259, 6.58, 22.12], [7.362, 4.588, 18.792], [5.33, 0.074, 18.019], [8.743, 5.732, 17.752], [5.258, 2.696, 23.593], [7.139, 8.236, 19.496], [3.508, 3.992, 23.223], [1.847, 0.189, 18.013], [1.759, 2.697, 23.596], [7.01, 9.243, 23.221], [0.009, 0.213, 21.835], [7.008, 2.742, 21.639], [7.19, 9.622, 17.954], [5.261, 7.948, 23.591], [5.258, 10.388, 23.645], [3.622, 9.31, 17.677], [3.506, 2.741, 21.638], [1.592, 5.552, 18.432], [3.508, 9.243, 23.221], [8.802, 9.456, 19.838], [7.006, 3.992, 23.223], [0.193, 2.869, 19.554], [5.293, 9.309, 19.619], [2.009, 5.607, 16.312], [3.508, 0.214, 21.831], [8.751, 1.905, 19.811], [8.756, 6.578, 22.121], [0.012, 7.993, 21.634], [1.793, 1.51, 19.955], [10.428, 9.624, 17.934], [0.009, 9.24, 23.222], [5.22, 1.522, 19.966], [3.51, 5.465, 21.834], [3.555, 6.624, 18.16], [5.048, 4.021, 19.403], [1.758, 6.578, 22.119], [1.714, 0.194, 16.059], [1.778, 4.102, 19.937], [6.84, 1.674, 17.876], [8.759, 7.947, 23.592], [8.758, 10.389, 23.65], [6.814, 2.836, 19.519], [2.846, 3.912, 17.841], [0.251, 1.676, 17.959], [0.009, 2.74, 21.641], [8.795, 0.42, 18.139], [10.479, 8.276, 19.528], [3.44, 2.774, 19.474], [1.837, 9.295, 19.569], [5.26, 1.329, 22.12], [3.51, 7.992, 21.636], [1.758, 5.138, 23.646], [5.258, 5.138, 23.648], [5.453, 5.627, 18.25], [1.758, 1.328, 22.123], [8.76, 2.698, 23.596], [0.039, 6.985, 17.922], [5.372, 6.797, 19.96], [8.755, 5.138, 23.649], [7.007, 5.464, 21.833], [1.709, 6.842, 20.001], [7.012, 7.993, 21.635], [1.758, 7.947, 23.59], [7.011, 0.216, 21.833], [1.759, 10.388, 23.648], [3.555, 8.169, 19.476], [0.007, 3.992, 23.225], [5.672, 10.465, 15.822], [7.003, 6.926, 17.827], [8.774, 6.847, 19.858], [8.76, 1.33, 22.124], [0.006, 5.465, 21.835], [4.597, 9.808, 13.594], [4.636, 4.983, 16.344], [3.188, 5.906, 11.108], [3.631, 1.381, 17.915], [7.165, 1.928, 15.536], [1.359, 7.976, 14.616], [10.068, 8.676, 15.929], [8.94, 0.677, 16.193], [9.482, 3.338, 12.21], [0.348, 1.948, 15.652], [3.357, 7.533, 15.769], [5.63, 5.511, 14.044], [9.32, 6.228, 15.696], [0.938, 5.645, 14.286], [10.252, 4.447, 18.353], [3.622, 1.128, 15.186]]}, "structure_after_r2SCAN": {"cell_angstrom": [10.5, 10.5, 29.0], "elements": "O O O O O O Si O O O O O Si Si O O Si O O Si O O Si Si O O O Si O Si Si O O O O O Si O O O Si O O Si Si Si O Si Si Si Si Si O O Si Si O O O O O Si O O Si O O O O O O O Hf O Hf Hf O Hf Hf Hf O Hf O O O O O O O Hf Hf O Hf Hf O O O O Hf O O O Hf O O O O Hf O O O O O Hf O O O Hf Hf Hf O Hf O O O Hf Hf O O O O O O O O O O Hf Hf O O O Hf O O O O O Ca O Ca O Sr Ca Ca Sr O Ca O Ca", "tags": "1101110100001111010000111111010101100110101000101111100111111001100000012111212122221221212121112122112121121112211121111222212211221222212111221111111111111111", "positions_angstrom": [[6.853, 4.219, 10.854], [10.136, 9.116, 13.732], [5.738, 10.232, 6.462], [1.61, 4.086, 12.236], [8.125, 3.718, 16.086], [3.883, 0.022, 10.746], [6.43, 6.566, 7.691], [10.24, 3.283, 14.493], [1.25, 0.537, 7.576], [0.655, 1.933, 5.455], [3.642, 8.702, 6.901], [6.142, 5.999, 9.212], [3.117, 4.634, 12.276], [4.256, 6.988, 10.792], [10.043, 1.424, 9.311], [4.348, 3.52, 12.285], [0.728, 7.141, 8.092], [2.259, 1.861, 9.612], [9.621, 7.134, 5.545], [8.644, 1.46, 8.43], [10.139, 5.967, 7.849], [3.02, 0.403, 5.783], [3.381, 3.824, 16.062], [8.838, 9.703, 12.856], [3.736, 1.008, 12.865], [8.956, 0.786, 12.846], [8.515, 6.401, 10.73], [8.986, 4.278, 14.827], [0.461, 9.756, 5.35], [3.654, 9.812, 12.248], [0.999, 1.764, 8.612], [2.841, 2.692, 15.099], [2.16, 6.698, 7.439], [0.383, 7.424, 9.7], [6.205, 1.825, 11.729], [4.944, 6.432, 6.976], [1.363, 0.512, 5.959], [7.64, 2.322, 9.41], [5.65, 2.198, 14.247], [7.773, 0.113, 8.204], [3.788, 1.204, 9.676], [8.379, 9.39, 6.033], [5.819, 6.643, 11.474], [7.14, 9.61, 7.09], [4.124, 10.233, 6.84], [3.674, 7.267, 7.612], [3.404, 5.485, 13.639], [10.28, 2.947, 6.44], [9.81, 7.484, 10.951], [6.015, 8.934, 14.41], [1.031, 8.368, 13.226], [6.365, 2.702, 10.376], [8.238, 4.5, 13.427], [0.056, 8.493, 7.496], [9.87, 8.713, 6.044], [4.956, 2.09, 12.812], [9.062, 8.888, 11.396], [0.373, 7.222, 12.191], [4.912, 2.422, 9.658], [5.732, 7.421, 14.836], [7.466, 9.193, 13.63], [9.252, 5.818, 6.493], [8.962, 2.128, 6.978], [3.78, 8.23, 11.637], [6.954, 5.837, 10.612], [9.746, 4.379, 5.849], [3.961, 7.389, 9.207], [6.796, 8.162, 7.754], [7.65, 5.815, 6.898], [4.055, 0.388, 8.334], [0.745, 3.134, 7.756], [2.039, 9.538, 12.718], [5.572, 5.91, 21.893], [7.674, 3.963, 18.616], [5.63, -0.516, 17.867], [9.039, 5.11, 17.604], [5.572, 2.026, 23.366], [7.428, 7.599, 19.283], [3.822, 3.322, 22.996], [2.126, -0.423, 17.81], [2.072, 2.026, 23.369], [7.323, 8.573, 22.994], [0.322, -0.457, 21.608], [7.322, 2.072, 21.412], [7.48, 8.994, 17.75], [5.575, 7.278, 23.364], [5.572, 9.718, 23.418], [3.918, 8.72, 17.502], [3.82, 2.071, 21.411], [1.877, 4.93, 18.238], [3.822, 8.572, 22.994], [9.098, 8.811, 19.63], [7.32, 3.322, 22.996], [0.492, 2.232, 19.33], [5.602, 8.668, 19.433], [2.294, 5.08, 16.153], [3.822, -0.456, 21.604], [9.064, 1.261, 19.611], [9.07, 5.908, 21.894], [0.326, 7.323, 21.408], [2.098, 0.867, 19.712], [10.728, 9.013, 17.73], [0.322, 8.57, 22.995], [5.528, 0.873, 19.733], [3.823, 4.795, 21.607], [3.864, 6.011, 17.977], [5.358, 3.373, 19.158], [2.072, 5.908, 21.892], [2.046, -0.337, 15.866], [2.087, 3.457, 19.721], [7.173, 1.065, 17.679], [9.073, 7.277, 23.365], [9.072, 9.719, 23.423], [7.121, 2.212, 19.309], [3.149, 3.317, 17.612], [0.532, 1.072, 17.723], [0.323, 2.07, 21.414], [9.076, -0.19, 17.953], [10.789, 7.654, 19.319], [3.736, 2.159, 19.242], [2.132, 8.659, 19.364], [5.573, 0.659, 21.894], [3.823, 7.321, 21.409], [2.072, 4.468, 23.419], [5.572, 4.468, 23.421], [5.748, 5.004, 18.036], [2.072, 0.658, 21.896], [9.074, 2.027, 23.369], [0.33, 6.369, 17.722], [5.69, 6.149, 19.746], [9.068, 4.468, 23.422], [7.321, 4.794, 21.606], [2.009, 6.205, 19.793], [7.326, 7.323, 21.408], [2.072, 7.277, 23.363], [7.325, -0.454, 21.606], [2.073, 9.718, 23.422], [3.858, 7.547, 19.27], [0.321, 3.322, 22.998], [5.913, 9.987, 15.705], [7.293, 6.301, 17.606], [9.073, 6.192, 19.634], [9.074, 0.66, 21.897], [0.32, 4.794, 21.608], [4.765, 9.473, 13.495], [4.921, 4.44, 16.13], [3.447, 5.601, 10.984], [3.932, 0.796, 17.69], [7.487, 1.363, 15.301], [1.489, 7.525, 14.517], [10.12, 8.036, 15.805], [9.201, 0.042, 16.017], [9.784, 2.939, 12.075], [0.577, 1.297, 15.374], [3.559, 7.081, 15.57], [5.909, 5.086, 13.907], [9.575, 5.668, 15.533], [1.161, 5.187, 14.209], [10.545, 3.824, 18.165], [3.923, 0.704, 15.168]]}, "run_times": ["melt and quench of 2 cells with the learned potential PET-MAD, 64 runs (160 atoms): 1,913 to 5,039 s each on 4 vCPUs (AMD EPYC, Intel Xeon).", "r²SCAN relaxation, 128 runs (160 atoms): 140 to 830 s each on 16 vCPUs (AMD EPYC, Intel Xeon).", "HSE06 single point, 4 runs (160 atoms): 437 to 638 s each on 16 vCPUs (AMD EPYC)."]}